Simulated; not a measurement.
{"material": "amorphous Bi₅₀Zr₅₀ oxide", "nominal_atomic_percent": {"Bi": 18.18, "O": 63.64, "Zr": 18.18}, "how_its_cells_were_made": "The learned potential PET-MAD-S 1.6 cooled 6 melts of about 99 atoms (starting temperature 4000 to 4400 K) at 87 to 97 K/ps, with its pressure corrected to DFT's, to 45% of their starting temperature, and then to 300 K in a few ps. VASP, in r²SCAN+rVV10 without spin, then relaxed each glass's atoms and volume at 0 K. Springs kept the hot anions from pairing. So fast a quench leaves more disorder than a real glass has, and the composition may really crystallise or unmix.", "cell": "Number 6 of 6. One cell's values scatter about the glass's.", "atoms_in_the_cell": {"Bi": 18, "O": 63, "Zr": 18}, "structure": {"method": "A learned potential's quench, last relaxed in r²SCAN+rVV10 by our DFT code.", "cubic_cell_side_angstrom": 11.394, "positions_angstrom": {"Bi": [[3.68, 2.07, 1.95], [6.29, 3.67, 4.73], [6.83, 9.93, 5.94], [0.81, 1.32, 6.8], [2.64, 4.19, 5.5], [6.62, 11.03, 2.58], [0.33, 9.63, 9.68], [10.05, 4.78, 4.66], [5.99, 9.03, 11.27], [1.14, 4.9, 8.67], [3.86, 10.69, 8.55], [8.16, 11.08, 9.32], [4.56, 5.62, 1.86], [0.6, 2.57, 2.99], [11.1, 7.1, 1.49], [2.58, 7.39, 10.68], [2.94, 2.06, 9.88], [2.73, 9.42, 1.93]], "O": [[7.77, 5.54, 4.69], [9.09, 0.24, 2.27], [0.32, 5.5, 0.14], [10.62, 11.08, 10.94], [4.83, 5.9, 3.9], [9.96, 6.61, 3.7], [9.02, 5.07, 7.2], [9.87, 10.63, 5.56], [5.72, 4.41, 10.68], [4.51, 8.35, 2.35], [4.95, 3.59, 2.46], [9.08, 5.97, 0.99], [8.87, 8.5, 2.06], [0.87, 0.84, 8.88], [6.93, 8.21, 3.99], [5.73, 7.64, 6.42], [6.98, 3.22, 8.83], [10.34, 2.4, 0.72], [3.74, 6.04, 8.09], [8.99, 1.64, 9.72], [2.08, 7.45, 1.37], [2.51, 2.14, 4.68], [8.33, 2.57, 3.96], [4.63, 0.54, 2.99], [7.34, 0.11, 4.52], [6.58, 6.1, 1.6], [7.65, 2.72, 6.38], [0.42, 8.88, 5.46], [1.47, 1.97, 0.01], [4.65, 7.19, 10.55], [10.1, 2.21, 6.94], [1.37, 5.86, 6.5], [8.86, 4.92, 9.91], [10.74, 8.51, 11.24], [4.94, 10.01, 4.75], [2.96, 9.45, 11.13], [0.0, 9.83, 2.37], [5.12, 1.93, 5.6], [2.96, 7.89, 4.94], [10.17, 10.19, 8.36], [7.84, 0.35, 7.13], [6.51, 6.17, 8.67], [7.98, 3.56, 0.55], [7.44, 7.72, 10.74], [2.7, 0.03, 6.83], [3.21, 8.69, 7.95], [2.89, 4.18, 9.76], [8.56, 7.9, 6.69], [0.28, 8.04, 7.95], [10.2, 3.86, 2.66], [4.51, 2.67, 8.18], [5.23, 11.19, 7.02], [5.7, 9.38, 9.14], [10.92, 3.48, 9.5], [7.83, 10.38, 0.12], [6.26, 0.87, 9.51], [0.96, 4.31, 4.2], [10.88, 1.27, 4.29], [4.54, 1.97, 0.0], [6.86, 1.45, 1.39], [1.62, 3.29, 7.26], [2.04, 10.99, 4.15], [5.85, 4.71, 6.64]], "Zr": [[0.14, 10.55, 4.18], [5.02, 7.59, 8.31], [3.81, 0.38, 5.13], [10.06, 4.4, 0.09], [1.84, 7.78, 6.54], [6.18, 1.71, 7.43], [9.62, 10.05, 1.09], [10.21, 8.96, 6.78], [8.7, 2.22, 2.01], [7.35, 5.78, 10.96], [5.03, 4.53, 8.65], [11.11, 1.56, 10.42], [7.43, 6.17, 6.68], [4.86, 7.9, 4.34], [8.93, 1.24, 5.48], [6.52, 2.45, 10.88], [8.03, 6.93, 2.94], [8.97, 3.4, 8.28]]}}, "density": {"method": "The volume that VASP's r²SCAN+rVV10 gave after the learned potential's quench.", "known_error": "It was 4% from the measured density (root mean square) in 45 oxide glasses and dense films.", "g_per_cm3": 7.2}, "thermal_conductivity": {"method": "Calculated by the harmonic theory of Allen and Feldman, in r²SCAN+rVV10 without spin, by our plane-wave PAW DFT code. That relaxed the cell's atoms again at its volume, to 0.003 eV/Å, and found its force constants by perturbation theory, at 500 eV and Γ. They were interpolated to 4×4×4 wavevectors, with the long-ranged forces of the Born charges. A mode's diffusivity sums its couplings to the others by the heat flux, and we gave that sum's delta function a Gaussian's standard deviation of 0.95 meV, which is four spacings of the lower half of the modes. The modes have Bose–Einstein statistics, and the structure is frozen at every temperature. Anharmonicity, the long free paths of sound waves, any electrons' heat and a film's interfaces are left out.", "known_error": "It usually reads low, and it failed its check on films. For about 55 bulk oxide glasses at room temperature, it gave a median 0.8 of the measured value, and 0.65 to 1.1 for eight in ten. About a quarter of those were measured as diffusivities, which we multiplied by our own heat capacities. For 19 oxide and nitride films the median was 0.8 too, but that range was 0.5 to 1.6, and it predicted the changes between one laboratory's films no better than assuming none. In–Zn and In–Ga–Zn oxides read 0.45 to 0.75, and no oxide of Hf or Zr could be checked. Other temperatures are nearly unchecked, and the cold values can be much lower still, as Si₃N₄'s was at 100 K.", "cautions": ["Some of these results are doubtful; see the notes after them."], "at_300_k_w_per_m_k": 0.68, "along_x_y_and_z_at_300_k_w_per_m_k": [0.685, 0.702, 0.653], "by_temperature_w_per_m_k": {"100 K": 0.344, "150 K": 0.475, "200 K": 0.57, "250 K": 0.635, "300 K": 0.68, "400 K": 0.735, "500 K": 0.764, "600 K": 0.781}, "notes_on_the_results": {"cautions": ["In this cell, some interpolated modes away from Γ are imaginary, and are left out."]}}, "dielectric_response": {"method": "Perturbation theory in r²SCAN+rVV10 by our DFT code, on a shifted 2×2×2 mesh, with the ions' part from the harmonic modes at Γ. One soft mode can dominate that part in a cell.", "known_error": "These weren't themselves checked against measurements. In 356 oxide cells both constants were a median 2% above those of a method in VASP, whose static constant erred by about 25% against measured oxides. That one was 1.6 to 1.8 times too high for five of nine films with much La or Zr, and only 0.4 to 0.6 of the four highest measured constants, those of Nb₂O₅, SrTa₂O₆, LaLuO₃ and a bismuth borate.", "electronic_dielectric_constant": 5.1, "static_dielectric_constant": 27.1, "mean_born_charges_e": {"Bi": 4.07, "O": -2.67, "Zr": 5.27}}, "run_times": ["r²SCAN+rVV10 relaxation, perturbation theory with a field and Allen–Feldman sums in our DFT code (99 atoms): 821 s on 16 vCPUs (AMD EPYC)."]}